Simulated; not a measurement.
{"formula": "Zr4GaN2", "space_group": "Cmcm", "property": "surface energy and work function", "of": {"face": "(1 0 0)", "termination": "Zr4GaN2, with Zr4GaN2 at 1.69 Å beneath it as cut"}, "method": {"name": "r²SCAN on a slab", "program": "dft", "known_error": "In our r²SCAN tests, work functions were 0.2 eV too low on average and up to 0.7 (37 faces of 16 crystals), and five elements' mean surface energies within 21% of measurement; compounds' are untested."}, "notes": ["The surface stress is rough: in our test on one face of a metal, it went from 0.8 to 1.9 N/m with the mesh and the thickness.", "The slab is bare and stoichiometric. A learned potential (PET-OMat) chose its cut and starting positions, from which r²SCAN relaxed it. A reconstruction may have been missed, and no other thickness was tried."], "values": {"surface_energy_J_per_m2": 2.13, "work_function_eV": 3.18, "tensile_surface_stress_averaged_over_directions_N_per_m": 2.1, "outer_atoms_move_out_from_slab_middle_A": {"Zr": {"least": -0.31, "greatest": 0.05}, "Ga": 0.15, "N": -0.22}}, "structure": {"cell": {"a": 3.389, "b": 11.165, "c": 11.583}, "sites": [["Zr", "4a", 0, 0, 0], ["Zr", "4c", 0, 0.4218, 0.25], ["Zr", "8f", 0, 0.2618, 0.6054], ["Ga", "4c", 0, 0.11, 0.25], ["N", "8f", 0, 0.3671, 0.062]], "relaxed_in": "r²SCAN", "starting_structure": "a calculated one from the Alexandria database", "slab": {"atoms": 98, "thickness_A": 11.9, "surface_cell": {"a": 11.16, "b": 11.58, "gamma": 90.0}}}, "ground_state": {"method": "r²SCAN", "program": "dft", "energy_above_hull_meV_per_atom": 35, "magnetic_order": "none"}, "notes_on_the_results": {"notes": ["The cut breaks 34.0 Zr–Zr (2.98 to 3.47 Å), 12.4 Zr–N (2.28 to 2.36 Å) and 9.3 Zr–Ga (2.70 to 2.78 Å) bonds per nm², for the two new faces together."]}, "run_times": {"this_property": ["The learned potential PET-OMat, first guess at the structure, which DFT may not use (14 atoms): 10 s on 4 vCPUs (AMD EPYC).", "The learned potential PET-OMat, screening and relaxations of candidate slabs, 3 runs (at most 112 atoms): from 35 s (1 face) to 7.0 min (14 faces) on 16 vCPUs (AMD EPYC), summing to 8.3 min.", "r²SCAN relaxation in a fixed cell, 2 runs (cell with vacuum, 7 steps): 4 s (14 atoms, 121 k-points) and 7 s (70 atoms, 20 k-points) on one H100 GPU.", "r²SCAN relaxation in a fixed cell (98 atoms, 16 k-points, cell with vacuum, 7 steps): 1.9 min on 16 vCPUs (AMD EPYC).", "r²SCAN single point, 4 runs: from 50 s (14 atoms, 1,536 k-points) to 83 s (70 atoms, 40 k-points, cell with vacuum) on 16 vCPUs (AMD EPYC), summing to 4.7 min.", "r²SCAN single point, 2 runs (14 atoms): 61 s (256 k-points, cell with vacuum) and 63 s (1,040 k-points) on 4 vCPUs.", "Together these used 4.1 vCPU-hours and 11 s of an H100.", "These runs were for 3 cuts of its faces together."]}}